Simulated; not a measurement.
{"material": "amorphous Sb₃₉Ge₂₅Te₃₆", "family": "selector and phase-change alloys", "design": {"base": "Ge", "second": "Sb", "second_percent": 39, "third": "Te", "third_percent": 36, "fourth": null, "fourth_percent": 0}, "nominal_atomic_percent": {"Ge": 25.0, "Sb": 39.0, "Te": 36.0}, "method": "One cell of this glass, which learned potentials quenched from the melt and DFT then relaxed. One cell's values scatter about the glass's. The melts were cooled under a load, which was chosen to bring six trial glasses near their measured densities. So fast a quench leaves more disorder than a real glass has, and the composition may really crystallise or unmix. The cells were relaxed in r²SCAN+rVV10 at one k-point, without spin, first by VASP and then more tightly by our DFT code, which moved this cell's atoms by up to 0.10 Å. The density, the neighbours, the spectrum and HSE06's levels are our DFT code's, of the cells as it left them. The moduli, the formation energy and any dielectric constant are VASP's, of the cells as VASP had left them. A cell counts as relaxed if no force is over 0.15 eV/Å. A learned potential proposes how the ions follow a strain or a field, and directions in which it slides are pinned. That can leave one cell's modulus a fifth too high. The moduli are Voigt's averages, an upper bound. Neighbours are counted within 0.4 Å of the sum of their covalent radii but not across four-membered rings, and their means are over the atoms. The mean bond length averages each kind of bond's median. The formation energy is from the elements' crystals and molecules, whose runs had their own cutoff and k-meshes, with no correction. The electrons' responses are plain r²SCAN's. The spectrum is our DFT code's, of independent electrons on a 2×2×2 mesh, with the empty bands raised by HSE06's shift. Tauc's line is fitted where α is 100,000 to 400,000 per cm. The index is at 1550 nm, from that spectrum alone. The index leaves out the defects' absorption, below the Tauc gap or under 0.25 eV in r²SCAN. A nearly gapless cell's index can be a fifth from the others'. In plain r²SCAN this cell's gap is 0.29 eV at Γ, but 0.03 eV on the spectrum's mesh, so a gap at Γ overstates its band gap.", "check_against_measurements": {"summary": "Against measurements on chalcogenide films and glasses, this method's mean error, and its root-mean-square error in a change, were: density 3% low and 4% (32 cases, and 1 with no value); Young's modulus 14% low and 20% (32 cases); index 7% high and 11% (18 cases); dielectric constant κ 4% high and 24% (8 cases, and 2 with no value); Tauc gap 22% low and 29% (27 cases). Over amorphous materials of all sorts, they were 1% high and 2% for 50 bond lengths, and 1% high and 13% for 53 coordination numbers. Between like materials the Tauc gap did no better than predicting no change. There were too few cases to judge dielectric constant κ. No formation energy or thermal conductivity was compared. The check didn't have our DFT code's relaxation, spectra and levels, so the errors with those are untested.", "properties": {"density": {"bar": "met", "least_change_taken_as_resolved": "10%"}, "Young's modulus": {"bar": "missed, with an error in a change of 20%, against a bar of 13% and 44% for predicting no change", "least_change_taken_as_resolved": "22%"}, "refractive index": {"bar": "missed, with an error in a change of 11%, against a bar of 3.5% and 22% for predicting no change", "least_change_taken_as_resolved": "13%"}, "mean bond length": {"bar": "missed, with an error in a change of 2.7% among films, against a bar of 2% and 22% for predicting no change", "least_change_taken_as_resolved": "4%"}, "mean coordination number": {"bar": "missed, with an error in a change of 13% (15% among films), against a bar of 10% and 69% for predicting no change", "least_change_taken_as_resolved": "17%"}}, "failed": {"Tauc gap, between like materials": "an error in a change of 29%, against a bar of 9% and 24% for predicting no change"}}, "atoms_in_the_cell": {"Ge": 24, "Sb": 38, "Te": 35}, "density_g_per_cm3": 5.811, "youngs_modulus_gpa": null, "mean_coordination": 3.01, "mean_bond_length_angstrom": 2.76, "formation_energy_ev_per_atom": 0.078, "refractive_index": 5.379, "tauc_gap_ev": 0.313, "bulk_modulus_gpa": null, "shear_modulus_gpa": null, "hse06_gap_between_levels_at_gamma_ev": 0.407, "failures": ["It gave no response to a field. As VASP had left it, its gap in r²SCAN is under 0.25 eV, which is too narrow for a finite field."], "structure_from_the_learned_potential": {"cubic_cell_side_angstrom": 14.465, "positions_angstrom": {"Ge": [[0.274, 8.336, 12.084], [10.074, 3.961, 11.451], [12.006, 5.488, 11.228], [4.251, 2.818, 1.701], [13.204, 8.336, 7.458], [8.466, 7.538, 11.503], [10.619, 10.929, 8.764], [12.62, 5.097, 13.59], [8.354, 9.717, 4.964], [5.407, 9.856, 11.874], [10.877, 7.674, 10.938], [0.193, 2.136, 7.959], [6.812, 9.934, 13.852], [10.568, 5.411, 6.47], [3.902, 13.681, 3.126], [13.643, 9.812, 3.851], [1.947, 13.46, 9.097], [1.584, 5.795, 0.977], [2.037, 7.418, 8.029], [7.578, 7.625, 13.857], [0.111, 7.802, 9.477], [10.29, 1.549, 11.945], [11.071, 8.537, 8.637], [7.061, 9.099, 10.164]], "Sb": [[4.076, 2.504, 10.177], [0.275, 11.382, 9.564], [4.113, 1.23, 6.251], [10.114, 10.5, 1.424], [1.729, 11.639, 0.91], [3.629, 7.928, 12.526], [12.122, 12.267, 10.542], [5.548, 10.498, 1.681], [9.413, 0.249, 9.806], [13.694, 2.787, 0.069], [5.467, 5.867, 13.607], [13.188, 5.761, 6.342], [4.602, 13.104, 0.636], [4.025, 9.146, 4.704], [9.031, 11.311, 13.33], [11.221, 13.737, 2.812], [6.052, 10.253, 6.469], [8.866, 1.713, 14.219], [9.379, 7.665, 1.393], [13.009, 6.168, 3.429], [4.238, 12.255, 11.746], [3.442, 1.482, 14.01], [6.403, 3.311, 5.006], [4.448, 5.558, 1.879], [5.805, 2.251, 12.552], [9.136, 2.258, 5.228], [12.93, 1.344, 12.106], [6.238, 7.732, 8.004], [7.23, 4.867, 2.67], [7.647, 4.997, 11.014], [1.828, 5.79, 5.826], [4.395, 12.476, 8.874], [13.907, 10.773, 6.421], [7.646, 13.504, 0.132], [11.287, 14.228, 5.906], [0.533, 0.017, 0.848], [9.798, 3.236, 7.858], [5.628, 0.633, 8.67]], "Te": [[10.862, 1.867, 1.739], [0.601, 4.104, 2.832], [4.026, 6.737, 9.557], [13.453, 10.787, 1.401], [4.588, 6.374, 5.4], [9.23, 7.608, 7.067], [8.117, 11.792, 3.004], [6.561, 1.804, 2.534], [7.191, 4.24, 8.312], [8.538, 14.165, 6.468], [2.415, 9.818, 7.021], [12.188, 9.51, 12.234], [11.38, 8.543, 4.073], [2.179, 11.807, 3.713], [1.386, 14.366, 6.719], [0.944, 7.881, 3.609], [10.175, 4.931, 3.948], [2.565, 1.524, 3.308], [13.82, 0.047, 3.389], [5.545, 13.363, 5.081], [1.679, 3.864, 13.329], [3.231, 8.91, 0.777], [2.514, 3.583, 7.509], [8.126, 11.403, 9.402], [12.125, 0.2, 8.9], [13.587, 7.138, 0.342], [13.963, 5.168, 9.564], [12.995, 2.791, 5.9], [6.74, 14.084, 11.898], [10.03, 4.831, 14.003], [12.828, 13.5, 13.732], [10.962, 11.357, 6.168], [1.411, 10.882, 12.114], [7.173, 7.866, 3.204], [1.834, 0.906, 10.9]]}}, "structure_relaxed_by_dft": {"cubic_cell_side_angstrom": 14.575, "positions_angstrom": {"Ge": [[0.007, 8.507, 12.417], [9.983, 3.989, 11.414], [11.913, 5.514, 11.26], [4.356, 2.846, 1.676], [13.379, 8.421, 7.898], [8.441, 7.519, 11.543], [10.44, 11.138, 8.837], [12.534, 4.818, 13.546], [8.443, 9.529, 5.036], [5.369, 9.87, 11.938], [10.847, 7.738, 11.044], [0.026, 2.212, 8.089], [6.843, 10.012, 13.875], [10.7, 5.561, 6.473], [4.077, 13.901, 3.042], [14.16, 10.289, 3.695], [1.922, 13.64, 9.039], [1.606, 5.672, 1.024], [2.011, 7.301, 8.266], [7.636, 7.704, 13.915], [0.102, 7.59, 9.862], [10.303, 1.646, 12.09], [11.146, 8.775, 8.847], [6.965, 9.044, 10.235]], "Sb": [[4.073, 2.56, 10.292], [14.413, 12.064, 9.675], [3.945, 1.431, 6.314], [10.327, 10.468, 1.305], [1.884, 11.753, 0.674], [3.658, 7.925, 12.697], [11.089, 12.928, 10.711], [5.625, 10.552, 1.584], [9.011, 0.292, 10.175], [13.808, 2.627, 0.005], [5.573, 5.937, 13.756], [13.32, 5.984, 6.458], [5.14, 13.295, 0.604], [3.937, 9.174, 4.933], [8.956, 11.578, 13.552], [11.34, 13.849, 2.771], [6.173, 10.21, 6.498], [8.982, 1.897, 14.453], [9.456, 7.698, 1.315], [13.164, 6.508, 3.567], [4.188, 12.272, 11.699], [3.594, 1.483, 14.085], [6.543, 3.355, 5.013], [4.55, 5.59, 1.936], [5.955, 2.15, 12.533], [9.279, 2.357, 5.188], [12.975, 1.251, 12.131], [6.21, 7.69, 8.064], [7.313, 4.927, 2.714], [7.566, 5.006, 10.973], [1.79, 5.841, 5.871], [4.413, 12.699, 8.837], [14.355, 10.758, 6.939], [8.018, 13.552, 0.845], [11.378, 14.275, 5.856], [0.518, 14.431, 0.688], [10.064, 3.333, 7.803], [5.56, 0.761, 8.627]], "Te": [[11.098, 1.941, 1.76], [0.473, 4.141, 2.936], [4.094, 6.617, 9.704], [13.972, 10.575, 0.984], [4.552, 6.408, 5.473], [9.377, 7.707, 7.192], [8.501, 11.669, 3.154], [6.598, 1.764, 2.654], [7.37, 4.241, 8.261], [8.597, 14.303, 6.217], [2.583, 9.79, 7.449], [12.037, 9.543, 12.464], [11.738, 9.028, 3.974], [2.384, 11.941, 3.474], [1.336, 0.099, 6.695], [1.057, 7.954, 3.563], [10.285, 5.12, 3.954], [2.525, 1.509, 3.107], [13.993, 14.357, 3.301], [5.194, 13.548, 5.373], [1.783, 3.759, 13.447], [3.391, 8.986, 0.833], [2.304, 3.75, 7.782], [7.918, 11.361, 9.514], [12.411, 0.066, 8.875], [13.803, 6.793, 0.049], [13.983, 5.013, 9.778], [12.99, 2.927, 6.03], [6.988, 14.106, 12.107], [9.853, 4.744, 14.028], [12.991, 13.399, 13.587], [11.256, 11.451, 6.337], [1.642, 10.79, 11.514], [7.297, 7.91, 3.167], [1.839, 0.914, 10.914]]}}, "structure_as_vasp_had_left_it": {"cubic_cell_side_angstrom": 14.583, "positions_angstrom": {"Ge": [[0.045, 8.528, 12.434], [10.019, 3.994, 11.381], [11.952, 5.525, 11.271], [4.351, 2.821, 1.675], [13.392, 8.443, 7.909], [8.454, 7.525, 11.536], [10.452, 11.153, 8.845], [12.561, 4.808, 13.556], [8.443, 9.546, 5.001], [5.37, 9.872, 11.923], [10.867, 7.744, 11.059], [0.014, 2.225, 8.147], [6.845, 10.003, 13.864], [10.699, 5.568, 6.505], [4.082, 13.892, 3.061], [14.166, 10.283, 3.704], [1.925, 13.659, 9.05], [1.587, 5.668, 1.06], [2.027, 7.323, 8.256], [7.633, 7.689, 13.906], [0.132, 7.633, 9.869], [10.317, 1.654, 12.089], [11.158, 8.789, 8.863], [6.974, 9.047, 10.217]], "Sb": [[4.063, 2.592, 10.308], [14.416, 12.087, 9.683], [3.933, 1.461, 6.323], [10.348, 10.457, 1.271], [1.906, 11.742, 0.7], [3.644, 7.93, 12.668], [11.084, 12.926, 10.748], [5.643, 10.54, 1.582], [9.03, 0.298, 10.163], [13.814, 2.608, 0.036], [5.554, 5.928, 13.733], [13.327, 5.994, 6.492], [5.13, 13.293, 0.601], [3.934, 9.176, 4.907], [8.97, 11.565, 13.521], [11.334, 13.859, 2.776], [6.174, 10.227, 6.473], [8.981, 1.909, 14.452], [9.46, 7.682, 1.299], [13.153, 6.496, 3.587], [4.209, 12.293, 11.713], [3.589, 1.449, 14.092], [6.545, 3.355, 5.012], [4.546, 5.572, 1.926], [5.957, 2.158, 12.552], [9.292, 2.36, 5.192], [12.991, 1.245, 12.154], [6.228, 7.685, 8.035], [7.316, 4.901, 2.688], [7.585, 5.002, 10.981], [1.784, 5.843, 5.862], [4.423, 12.729, 8.836], [14.358, 10.778, 6.922], [8.026, 13.562, 0.785], [11.375, 14.297, 5.847], [0.516, 14.427, 0.711], [10.06, 3.33, 7.828], [5.567, 0.796, 8.639]], "Te": [[11.094, 1.954, 1.767], [0.451, 4.121, 2.974], [4.106, 6.625, 9.703], [13.987, 10.573, 0.989], [4.555, 6.395, 5.461], [9.392, 7.737, 7.191], [8.509, 11.67, 3.114], [6.601, 1.741, 2.66], [7.352, 4.248, 8.264], [8.581, 14.302, 6.193], [2.589, 9.816, 7.428], [12.068, 9.557, 12.469], [11.731, 9.03, 3.957], [2.38, 11.937, 3.514], [1.323, 0.122, 6.715], [1.056, 7.939, 3.567], [10.276, 5.138, 3.978], [2.515, 1.489, 3.116], [13.995, 14.344, 3.329], [5.177, 13.555, 5.413], [1.781, 3.751, 13.482], [3.393, 8.979, 0.823], [2.308, 3.756, 7.799], [7.916, 11.371, 9.483], [12.431, 0.044, 8.899], [13.801, 6.794, 0.065], [14.04, 5.04, 9.801], [12.969, 2.93, 6.089], [6.997, 14.122, 12.096], [9.87, 4.749, 14.012], [12.976, 13.401, 13.618], [11.26, 11.462, 6.337], [1.63, 10.868, 11.588], [7.291, 7.903, 3.145], [1.84, 0.92, 10.937]]}}, "notes_on_the_results": {"why_null": "Values of youngs_modulus_gpa, bulk_modulus_gpa and shear_modulus_gpa that aren't known to be sound are left out."}, "run_times": ["melt and quench on a learned NEP in LAMMPS, and an anneal on PET-MAD-S 1.6, 6 runs (97 to 103 atoms): 1,020 to 1,228 s each on 4 vCPUs (AMD EPYC).", "r²SCAN+rVV10 relaxation in our DFT code, 6 runs (97 to 103 atoms): 65 to 149 s each on 8 vCPUs (AMD EPYC).", "r²SCAN optical spectrum and HSE06 levels in our DFT code, 6 runs (97 to 103 atoms): 109 to 373 s each on 16 vCPUs (AMD EPYC, Intel Xeon)."]}